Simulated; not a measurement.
{"formula": "MnAs2", "space_group": "Pnnm", "property": "relaxed structure and formation energy", "method": {"name": "r²SCAN", "program": "dft", "known_error": "On magnetic metals in our tests, it missed measured formation enthalpies by 0.08 eV per atom and volumes by 2% on average. Its competing phases and elements may have used one too. Put on one zero, their energies agreed within 0.13 meV per atom in nine of ten, but about one magnetic run in fifty ended in another state."}, "notes": ["A learned potential took the relaxation's first steps, and DFT finished it. No distortion of lower symmetry was looked for, except any that an order of spins or orbitals brings, so the crystal may be unstable against one.", "The hull is built from a list of measured and predicted phases of these elements, in the same method. Most of those were relaxed by a learned potential and then loosely by DFT, which in a few left the potential's cell as it was.", "In our tests the cohesive energies of 22 transition metals missed by 0.4 eV per atom on average, and a compound carries its elements' errors in proportion.", "The states at the Fermi level are averaged over about 0.1 eV.", "The formation energy is relative to antiferromagnetic δ-Mn (lower in r²SCAN than its usual form) and black As (not its usual form).", "r²SCAN can give a metal moments that are too large, or that the real one lacks, and can choose the wrong order.", "r²SCAN's large moments on Mn made several metals' volumes over 5% too large in our tests."], "caution": "Some of these results are doubtful; see the notes after them.", "values": {"formation_energy_eV_per_atom": -0.276, "energy_above_hull_meV_per_atom": 21, "cohesive_energy_eV_per_atom": 3.27, "band_gap_eV": 0.0, "states_at_fermi_level_per_eV_per_atom": 0.31, "unenhanced_sommerfeld_coefficient_mJ_per_K2_per_mol_of_atoms": 0.73, "density_g_per_cm3": 6.13, "volume_Å3_per_atom": 18.5, "magnetic_order": "antiferromagnetic", "kind_of_order_is_decided_in_this_method": true, "net_moment_μB_per_formula_unit": 0.0, "dimensions_of_bonding": 3, "is_polar": false, "nearest_neighbours_Å": {"As–As": 2.42, "Mn–As": 2.5}, "neighbours": {"Mn": "6 As (2 at 2.50 and 4 at 2.51 Å) [MnAs₆ octahedron]", "As": "1 As at 2.42 Å and 3 Mn (1 at 2.50 and 2 at 2.51 Å)"}, "shortest_distances_of_other_pairs_Å": {"Mn–Mn": 3.52}, "lowest_mixture_of_other_formulas": [{"formula": "MnAs", "space_group": "P6_3/mmc", "share_of_atoms": 0.667, "formation_energy_eV_per_atom": -0.446, "structure_is_from": "the Materials Project"}, {"formula": "As", "share_of_atoms": 0.333}], "energy_above_that_mixture_meV_per_atom": 21}, "structure": {"cell": {"a": 5.108, "b": 6.181, "c": 3.516}, "sites": [["Mn", "2a", 0, 0, 0], ["As", "4g", 0.1834, 0.3756, 0]], "relaxed_in": "r²SCAN", "before_relaxation": {"source": "a calculated one from the Open Quantum Materials Database", "space_group": "Pnnm", "cell": {"a": 5.404, "b": 6.115, "c": 2.891}, "sites": [["Mn", "2a", 0, 0, 0], ["As", "4g", 0.1819, 0.364, 0]]}}, "notes_on_the_results": {"notes": ["The crystal's relaxation moved far from the starting structure.", "Through its 6 As, Mn shares edges with 2 Mn, and corners with 8 Mn (Mn–As–Mn 122°).", "Another structure of this formula, one built by analogy with a form of NiAs₂, in space group Pbca, lies 19 meV per atom above the crystal.", "In its magnetic order, a distortion strains the crystal by up to 0.3%, which is averaged out in the structure that is given."]}, "run_times": {"relaxation_and_ground_state": ["The learned potential PET-OMat, first guess at the structure, which DFT may not use (6 atoms): 8 s on 4 vCPUs (Intel Xeon).", "r²SCAN single point, 24 runs (6 atoms): from 7 s (480 k-points, light settings) to 29 s (756 k-points, spin-polarised) on 4 vCPUs, summing to 6.0 min.", "r²SCAN single point, 24 runs (spin-polarised): from 9 s (12 atoms, 224 k-points, light settings) to 52 s (24 atoms, 160 k-points, light settings) on 16 vCPUs (AMD EPYC), summing to 6.7 min.", "r²SCAN relaxation, 20 runs (spin-polarised): from 11 s (6 atoms, 360 k-points, 5 steps) to 2.6 min (24 atoms, 5×5×5 k-mesh, 10 steps) on 16 vCPUs (AMD EPYC), summing to 11 min.", "r²SCAN single point with band energies (12 atoms, 480 k-points, bands at 311 k-points, spin-polarised): 50 s on 16 vCPUs (AMD EPYC).", "Together these used 5.3 vCPU-hours."]}}